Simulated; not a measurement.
{"formula": "BaAc2TiN4", "space_group": "Cmcm", "property": "relaxed structure and formation energy", "method": {"name": "r²SCAN", "program": "dft", "known_error": "On compounds other than oxides and halides in our tests, it missed measured formation enthalpies by 0.06 eV per atom and volumes by 1.6% on average."}, "notes": ["A learned potential took the relaxation's first steps, and DFT finished it. No distortion of lower symmetry was looked for, except any that an order of spins or orbitals brings, so the crystal may be unstable against one.", "The values with spin–orbit coupling rest on a further run, with no atom moved. All the others leave it out.", "The hull is built from a list of measured and predicted phases of these elements, in the same method. Most of those were relaxed by a learned potential and then loosely by DFT, which in a few left the potential's cell as it was.", "In our tests the cohesive energies of 22 transition metals missed by 0.4 eV per atom on average, and a compound carries its elements' errors in proportion.", "A label such as N1 counts that element's sites, in the structure's order.", "The formation energy is relative to bcc Ba, fcc Ac, ω-Ti (lower in r²SCAN than its usual form) and N₂ molecules.", "Our list of phases has no other structure of this formula, so none was compared.", "Actinium has no stable isotope, so this crystal is radioactive.", "The gap in r²SCAN is typically 20 to 30% too narrow, by our tests.", "With spin–orbit coupling a gap in r²SCAN is usually too narrow, so it needn't be nearer the real one than the gap without."], "values": {"formation_energy_eV_per_atom": -1.359, "energy_above_hull_meV_per_atom": 50, "cohesive_energy_eV_per_atom": 5.47, "band_gap_eV": 1.26, "gap_is_direct": false, "least_direct_gap_eV": 1.36, "density_g_per_cm3": 7.28, "volume_Å3_per_atom": 19.83, "magnetic_order": "none", "formation_energy_with_spin_orbit_eV_per_atom": -1.36, "band_gap_with_spin_orbit_eV": 1.06, "least_direct_gap_with_spin_orbit_eV": 1.16, "dimensions_of_bonding": 3, "is_polar": false, "nearest_neighbours_Å": {"Ti–N": 1.87, "Ac–N": 2.59, "Ba–N": 2.97}, "neighbours": {"Ba": "8 N (4 at 2.97, 2 at 3.40 and 2 at 3.51 Å) and 2 Ti at 3.40 Å [1 more N at 3.71 Å]", "Ac": "6 N at 2.59 to 2.81 Å, 2 Ti at 3.34 Å and 5 Ac (1 at 3.55, 2 at 3.76 and 2 at 3.82 Å) [AcN₆ octahedron, angles 69 to 101°]", "Ti": "4 N (2 at 1.87 and 2 at 2.08 Å) and 4 Ac at 3.34 Å", "N1": "4 Ac at 2.59 Å and 2 Ba at 3.51 Å", "N2": "2 Ti at 2.08 Å (130° apart), 2 Ac at 2.71 Å and 2 Ba at 3.40 Å", "N3": "1 Ti at 1.87 Å, 3 Ac (1 at 2.65 and 2 at 2.81 Å) and 2 Ba at 2.97 Å"}, "shortest_distances_of_other_pairs_Å": {"Ba–Ba": 3.76, "Ti–Ti": 3.76}, "lowest_mixture_of_other_formulas": [{"formula": "AcN", "space_group": "P6_3mc", "share_of_atoms": 0.5, "formation_energy_eV_per_atom": -1.291, "structure_is_from": "the Materials Project"}, {"formula": "BaTiN2", "space_group": "P4/nmm", "share_of_atoms": 0.5, "formation_energy_eV_per_atom": -1.525, "structure_is_by_analogy": true}], "energy_above_that_mixture_meV_per_atom": 50}, "structure": {"cell": {"a": 3.765, "b": 13.101, "c": 12.866}, "sites": [["Ba", "4c", 0, 0.1065, 0.25], ["Ac", "8f", 0, 0.3704, 0.0407], ["Ti", "4c", 0, 0.8227, 0.25], ["N", "4a", 0, 0, 0], ["N", "4c", 0, 0.3901, 0.25], ["N", "8f", 0, 0.2613, 0.6325]], "relaxed_in": "r²SCAN", "before_relaxation": {"source": "a calculated one from the Alexandria database", "space_group": "Cmcm", "cell": {"a": 3.788, "b": 13.152, "c": 12.887}, "sites": [["Ba", "4c", 0, 0.1065, 0.25], ["Ac", "8f", 0, 0.3706, 0.0411], ["Ti", "4c", 0, 0.8231, 0.25], ["N", "4a", 0, 0, 0], ["N", "4c", 0, 0.3897, 0.25], ["N", "8f", 0, 0.261, 0.6314]]}}, "notes_on_the_results": {"notes": ["Through its 8 N, Ba shares faces with 2 Ba, edges with 10 Ac and 3 Ti, and corners with 2 Ba, 4 Ac and 2 Ti. Through its 6 N, Ac shares edges with 5 Ba, 5 Ac and 2 Ti, and corners with 2 Ba, 3 Ac (Ac–N–Ac 169 to 180°) and 1 Ti. Through its 4 N, Ti shares edges with 3 Ba and 4 Ac, and corners with 2 Ba, 2 Ac and 2 Ti (Ti–N–Ti 130°).", "No moments survive from a start with parallel spins.", "The band gap is indirect, from the zone-boundary point k = (0.5, 0.5, 0) to the zone-boundary point k = (0, 1, 0). The least direct gap lies at the zone-boundary point k = (0.5, 0.5, 0). Here k is in the reciprocal axes of the conventional cell."]}, "run_times": {"relaxation_and_ground_state": ["The learned potential PET-MAD, first guess at the structure, which DFT may not use (16 atoms): 13 s on 4 vCPUs (AMD EPYC).", "r²SCAN single point, 3 runs (16 atoms): from 20 s (24 k-points) to 64 s (40 k-points, spin-polarised) on 4 vCPUs (Intel Xeon), summing to 2.1 min.", "r²SCAN relaxation (16 atoms, 40 k-points, 8 steps): 3.0 min on 4 vCPUs (Intel Xeon).", "r²SCAN single point with band energies (16 atoms, 40 k-points, bands at 50 k-points): 23 s on 16 vCPUs (Intel Xeon).", "r²SCAN single point with band energies (16 atoms, 40 k-points, bands at 9 k-points): 27 s on 4 vCPUs (Intel Xeon).", "r²SCAN+SOC single point with band energies, 2 runs (16 atoms, 24 k-points): 1.7 min (bands at 9 k-points) and 10 min (with a search for the band edges over many further k-points) on 16 vCPUs (Intel Xeon).", "Together these used 3.6 vCPU-hours."]}}